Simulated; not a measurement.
{"formula": "AcMgGeCl", "space_group": "R-3m", "property": "relaxed structure and formation energy", "method": {"name": "r²SCAN+rVV10", "program": "dft", "known_error": "On compounds with a large volume per atom in our tests, it missed measured formation enthalpies by 0.06 eV per atom and volumes by 1.7% on average."}, "notes": ["The values with spin–orbit coupling rest on a further run, with no atom moved. All the others leave it out.", "The hull is built from a list of measured and predicted phases of these elements, in the same method. Most of those were relaxed by a learned potential and then loosely by DFT, which in a few left the potential's cell as it was.", "The formation energy is relative to fcc Ac, hcp Mg, diamond Ge and Cl₂ molecules.", "Our list of phases has no other structure of this formula, so none was compared.", "Actinium has no stable isotope, so this crystal is radioactive.", "The gap in r²SCAN+rVV10 is typically 20 to 30% too narrow, by our tests."], "values": {"formation_energy_eV_per_atom": -1.421, "energy_above_hull_meV_per_atom": 8, "cohesive_energy_eV_per_atom": 4.18, "band_gap_eV": 1.2, "gap_is_direct": false, "least_direct_gap_eV": 1.39, "density_g_per_cm3": 5.4, "volume_Å3_per_atom": 27.62, "magnetic_order": "none", "formation_energy_with_spin_orbit_eV_per_atom": -1.417, "band_gap_with_spin_orbit_eV": 1.17, "least_direct_gap_with_spin_orbit_eV": 1.4, "dimensions_of_bonding": 3, "is_polar": false, "nearest_neighbours_Å": {"Mg–Ge": 2.76, "Ac–Cl": 3.06}, "neighbours": {"Ac": "4 Cl (3 at 3.06 and 1 at 3.44 Å) and 3 Ge at 3.15 Å [AcCl₄, all to one side, with angles of 61 and 98°]", "Mg": "4 Ge (1 at 2.76 and 3 at 2.82 Å) and 3 Mg at 3.23 Å", "Ge": "4 Mg (1 at 2.76 and 3 at 2.82 Å) and 3 Ac at 3.15 Å", "Cl": "4 Ac (3 at 3.06 and 1 at 3.44 Å)"}, "shortest_distances_of_other_pairs_Å": {"Ac–Mg": 3.73}, "lowest_mixture_of_other_formulas": [{"formula": "Ac4Mg5Ge6", "space_group": "Cmc2_1", "share_of_atoms": 0.625, "formation_energy_eV_per_atom": -0.708, "structure_is_by_analogy": true}, {"formula": "AcCl3", "space_group": "P6_3/m", "share_of_atoms": 0.333, "formation_energy_eV_per_atom": -2.962, "structure_is_from": "the Materials Project"}, {"formula": "Mg", "share_of_atoms": 0.042}], "energy_above_that_mixture_meV_per_atom": 8}, "structure": {"cell": {"a": 4.611, "c": 36.011}, "sites": [["Ac", "6c", 0, 0, 0.098], ["Mg", "6c", 0, 0, 0.308], ["Ge", "6c", 0, 0, 0.3846], ["Cl", "6c", 0, 0, 0.1936]], "relaxed_in": "r²SCAN+rVV10", "before_relaxation": {"source": "a calculated one from the Alexandria database", "space_group": "R-3m", "cell": {"a": 4.573, "c": 39.036}, "sites": [["Ac", "6c", 0, 0, 0.0915], ["Mg", "6c", 0, 0, 0.3094], ["Ge", "6c", 0, 0, 0.3811], ["Cl", "6c", 0, 0, 0.201]]}}, "notes_on_the_results": {"notes": ["DFT reaches this structure both by itself and after a learned potential has taken the relaxation's first steps. No distortion of lower symmetry was looked for, except any that an order of spins or orbitals brings, so the crystal may be unstable against one.", "Through its 4 Cl, Ac shares edges with 3 Ac, and corners with 6 Ac (Ac–Cl–Ac 98°). That count leaves out Mg and Ge.", "The crystal's strongest bonds, judged by their lengths, formed layers before its relaxation, and now form a three-dimensional network. A bond that joins them, Ac–Cl, has shortened from 4.27 to 3.44 Å.", "The relaxed crystal is itself among the listed phases, one from Alexandria.", "No moments survive from a start with parallel spins.", "The band gap is indirect, from Γ to the zone-boundary point k = (0.5, 0, 0.5). The least direct gap lies at the zone-boundary point k = (0.5, 0, 0.5). Here k is in the reciprocal axes of the conventional cell."]}, "run_times": {"relaxation_and_ground_state": ["The learned potential PET-MAD, first guess at the structure, which DFT may not use (8 atoms): 15 s on 4 vCPUs (AMD EPYC).", "r²SCAN+rVV10 single point, 4 runs (8 atoms): from 23 s (169 k-points) to 71 s (49 k-points, spin-polarised) on 4 vCPUs, summing to 2.6 min.", "r²SCAN+rVV10 relaxation, 3 runs (8 atoms, 49 k-points): from 28 s (2 steps) to 2.1 min (10 steps) on 4 vCPUs (Intel Xeon), summing to 4.1 min.", "r²SCAN+rVV10 single point with band energies, 6 runs (8 atoms, 49 k-points): from 18 s (bands at 6 k-points) to 40 s (bands at 12 k-points) on 4 vCPUs (Intel Xeon), summing to 3.0 min.", "r²SCAN+rVV10+SOC single point with band energies (8 atoms, 49 k-points, bands at 9 k-points): 30 s on 16 vCPUs (Intel Xeon).", "Together these used 48 vCPU-minutes."]}}